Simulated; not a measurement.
{"formula": "C6H8N2O4S", "space_group": "P2_1/m", "property": "spin–orbit splittings at the band edges", "method": {"name": "r²SCAN with spin–orbit coupling", "program": "dft", "known_error": "In our tests on 11 semiconductors with no atom heavier than tellurium, r²SCAN's split-off energies were typically 5% under the measured ones (in Carrier and Wei, arXiv:cond-mat/0403409), while its gaps are usually too narrow, and its spin splittings have had only one test against measurement (Sakano et al., arXiv:1205.3005)."}, "notes": ["The bands, and so the gap, were made self-consistent with spin–orbit coupling, with no atom moved.", "The crystal has an inversion, which with time reversal keeps every level twofold, so no band's spins are split.", "Coordinates of k are in the reciprocal axes of the conventional cell.", "The remaining notes are on the crystal's structure and ground state.", "In a crystal of molecules, the gap in r²SCAN+rVV10 was typically 35 to 45% narrower than by G₀W₀ in our tests."], "values": {"r²SCAN_gap_without_the_coupling_eV": 3.79, "r²SCAN_gap_with_the_coupling_eV": 3.79, "valence_top_at": "Γ", "conduction_bottom_at": "near k = (0.01, 0.32, −0.44)", "valence_spin_splitting_meV": 0, "valence_spin_splitting_coefficient_α_eV_Å": 0, "conduction_spin_splitting_meV": 0, "conduction_spin_splitting_coefficient_α_eV_Å": 0}, "structure": {"cell": {"a": 6.328, "b": 6.234, "c": 10.496, "beta": 90.33}, "sites": [["C", "2e", 0.0088, 0.25, 0.0146], ["C", "2e", 0.4039, 0.25, 0.636], ["C", "2e", 0.4822, 0.25, 0.4996], ["C", "2e", 0.5682, 0.25, 0.7428], ["C", "2e", 0.7792, 0.25, 0.182], ["C", "2e", 0.9628, 0.25, 0.2473], ["H", "2e", 0.2305, 0.25, 0.8757], ["H", "2e", 0.622, 0.25, 0.2219], ["H", "2e", 0.6846, 0.25, 0.9838], ["H", "2e", 0.7541, 0.25, 0.5733], ["H", "2e", 0.9588, 0.25, 0.8237], ["H", "2e", 0.99, 0.25, 0.3484], ["H", "4f", 0.3013, 0.1099, 0.6473], ["O", "2e", 0.3603, 0.25, 0.4093], ["O", "2e", 0.5028, 0.25, 0.8556], ["O", "2e", 0.6885, 0.25, 0.483], ["O", "2e", 0.7615, 0.25, 0.7127], ["N", "2e", 0.0712, 0.25, 0.8954], ["N", "2e", 0.8057, 0.25, 0.0513], ["S", "2e", 0.1766, 0.25, 0.1449]], "relaxed_in": "r²SCAN+rVV10", "starting_structure": "a measured one from the Crystallography Open Database"}, "ground_state": {"method": "r²SCAN+rVV10", "program": "dft", "energy_above_hull_meV_per_atom": 169, "magnetic_order": "none"}, "notes_on_the_results": {"notes": ["Without the coupling, neither edge is a threefold level that lies clear of the other bands, so no split-off energy is given.", "The remaining notes are on the crystal's structure and ground state.", "Its volume ends 8% smaller than in the measured structure from which it began. The calculation leaves out thermal and zero-point expansion.", "The crystal's relaxation began in space group P2_1 with 42 atoms in the primitive cell, and ended within 0.03 Å of the higher symmetry of space group P2_1/m."]}, "run_times": {"this_property": ["r²SCAN single point (42 atoms, 24 k-points): 19 s on 4 vCPUs (AMD EPYC).", "r²SCAN single point (42 atoms, 90 k-points): 18 s on 16 vCPUs (AMD EPYC).", "r²SCAN single point with band energies, 3 runs (42 atoms, 24 k-points): from 12 s (bands at 15 k-points) to 31 s (bands at 73 k-points) on 16 vCPUs (AMD EPYC), summing to 59 s.", "r²SCAN+SOC single point with band energies (42 atoms, 24 k-points, with a search for the band edges over many further k-points): 31 s on 16 vCPUs (AMD EPYC).", "Together these used 30 vCPU-minutes."]}}